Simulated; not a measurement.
{"material": "amorphous Nb₂O₅ on Ga₂AsP", "family": "amorphous insulators on silicon, germanium and other cubic channels", "design": {"channel": "Ga2AsP", "host": "Nb", "guest": null, "share": 0.5, "nitrogen": 0}, "what": "one periodic stack of amorphous Nb₂O₅ and Ga₂AsP(001), with two interfaces", "formula": "Ga48Nb34As20O97P20", "method": "A stack is periodic, with two abrupt interfaces on Ga₂AsP(001), and has no native oxide, interlayer, hydrogen or fixed charge. Both of the channel's faces end in Ga. The insulator has just enough extra anions to take the electrons of the faces' cut bonds. The channel is an unstrained, ordered cell of eight atoms, and not a random alloy. The insulator was melted and quenched between the faces by the learned potential PET-MAD, with every mass set to 25 u, under restraints that keep the channel whole, its back bonds free of anions, the anions apart and the film unpolarised. Then r²SCAN relaxed it for up to about eight steps at one k-point, with the channel's inner planes held, and lined up the two sides by the potentials at their atoms. The insulator's edges are medians over 6 cells of the glass alone, which PET-MAD quenched and r²SCAN relaxed. They are from PBE0 with 1/ε∞ of exact exchange, in one snapshot of PET-MAD's zero-point and 300 K vibrations. The channel's edges are HSE06's at r²SCAN's lattice, with the valence edge raised as spin–orbit coupling raises r²SCAN's. The code is our DFT code, but for the channel's lattice and spin–orbit shift and the glass's ε∞, which are VASP's.", "check_against_measurements": {"summary": "This method failed its check, against internal photoemission from one group on 12 channels and photoemission from seven groups on silicon. Between channels, a change in the insulator's conduction edge over the channel's valence edge was 0.68 eV off (root mean square), where 0.5 was allowed and predicting no change gives 0.70. A change of insulator was 0.69 eV off for electrons, against 0.64, and 0.87 for holes, against 0.92. Without silica, both were about twice as far off as predicting no change. Against internal photoemission, the conduction edges of insulators other than silica lay 0.5 eV too low on silicon, on average, and 0.5 eV too high on germanium. Barriers for holes were 0.7 eV too high on average, and Al₂O₃'s and HfO₂'s on silicon 0.9 to 2.3 eV too high. Nine of the alloy channels weren't compared, SiGe among them. The channel's gap, which the barrier for electrons subtracts, is unchecked, as are the density, the permittivity and the bonds.", "properties": {}}, "caveats": ["The potential feels no long-range field, and it sets where the ions near the interface end up, and so the interface's dipole. Melting eight pairs again in r²SCAN moved their mean barriers by up to 0.7 eV, and the standard errors leave that out.", "A stack has a gap if r²SCAN gives it over 0.3 eV at its one k-point. The others are averaged in, and the mean is unsound if they are the majority.", "By our own rule, a cell is partly crystallised if its cations' strongest Bragg peak is over half a perfect crystal's. Glassy ones have 0.15 to 0.4 of it, and some lie between.", "The hybrid's gaps of these glasses can miss those of real films by about 2 eV either way. Silica's is 9.9 eV against a measured 8.9 (Afanas'ev and Stesmans, 2000)."], "this_stack": {"electron_barrier_ev": 0.209, "hole_barrier_ev": 3.245, "r2scan_gap_at_one_k_point_ev": 0.769}, "mean_of_all_stacks": {"electron_barrier_ev": 0.111, "hole_barrier_ev": 3.342, "percent_with_a_gap": 90.0}, "partly_crystallised": false, "strongest_bragg_peak_of_the_cations": 0.243, "mean_atom_of_the_channel_faces": {"bonds_to_insulator_anions": 2.0, "bonds_to_insulator_cations": 0.0, "bonds_along_the_face": 0.0, "share_with_under_four_bonds": 0.0}, "largest_force_left_ev_angstrom": 0.39, "quench_ps": 13.8, "structure_from_learned_potential": {"lattice_angstrom": [[11.115, 0.0, 0.0], [0.0, 11.115, 0.0], [0.0, 0.0, 37.682]], "sites_fractional": [["Ga", 0.9973, 0.008, 0.3703], ["Ga", 0.2808, 0.2842, 0.369], ["Ga", 0.043, 0.5315, 0.3722], ["Ga", 0.2648, 0.7491, 0.3688], ["Ga", 0.4706, 0.9574, 0.3735], ["Ga", 0.7758, 0.2483, 0.3697], ["Ga", 0.4989, 0.4972, 0.3641], ["Ga", 0.7079, 0.7269, 0.371], ["P", 0.132, 0.3827, 0.3317], ["As", 0.3786, 0.121, 0.3374], ["P", 0.1274, 0.8777, 0.3363], ["As", 0.378, 0.6263, 0.3272], ["P", 0.6348, 0.3676, 0.3349], ["As", 0.8837, 0.1261, 0.328], ["P", 0.6203, 0.875, 0.3327], ["As", 0.8773, 0.6288, 0.3391], ["Ga", 0.0116, 0.2561, 0.2944], ["Ga", 0.2444, 0.0022, 0.2975], ["Ga", 0.0043, 0.7545, 0.2981], ["Ga", 0.2467, 0.5022, 0.2934], ["Ga", 0.5081, 0.2467, 0.2973], ["Ga", 0.7449, 0.0, 0.2953], ["Ga", 0.5072, 0.7524, 0.2936], ["Ga", 0.7509, 0.4994, 0.2978], ["P", 0.125, 0.125, 0.2581], ["As", 0.375, 0.375, 0.2581], ["P", 0.125, 0.625, 0.2581], ["As", 0.375, 0.875, 0.2581], ["P", 0.625, 0.125, 0.2581], ["As", 0.875, 0.375, 0.2581], ["P", 0.625, 0.625, 0.2581], ["As", 0.875, 0.875, 0.2581], ["Ga", 0.0044, 0.0, 0.2212], ["Ga", 0.2456, 0.25, 0.2212], ["Ga", 0.0044, 0.5, 0.2212], ["Ga", 0.2456, 0.75, 0.2212], ["Ga", 0.5044, 0.0, 0.2212], ["Ga", 0.7456, 0.25, 0.2212], ["Ga", 0.5044, 0.5, 0.2212], ["Ga", 0.7456, 0.75, 0.2212], ["P", 0.125, 0.375, 0.1844], ["As", 0.375, 0.125, 0.1844], ["P", 0.125, 0.875, 0.1844], ["As", 0.375, 0.625, 0.1844], ["P", 0.625, 0.375, 0.1844], ["As", 0.875, 0.125, 0.1844], ["P", 0.625, 0.875, 0.1844], ["As", 0.875, 0.625, 0.1844], ["Ga", 0.0044, 0.25, 0.1475], ["Ga", 0.2456, 0.0, 0.1475], ["Ga", 0.0044, 0.75, 0.1475], ["Ga", 0.2456, 0.5, 0.1475], ["Ga", 0.5044, 0.25, 0.1475], ["Ga", 0.7456, 0.0, 0.1475], ["Ga", 0.5044, 0.75, 0.1475], ["Ga", 0.7456, 0.5, 0.1475], ["P", 0.125, 0.125, 0.1106], ["As", 0.375, 0.375, 0.1106], ["P", 0.125, 0.625, 0.1106], ["As", 0.375, 0.875, 0.1106], ["P", 0.625, 0.125, 0.1106], ["As", 0.875, 0.375, 0.1106], ["P", 0.625, 0.625, 0.1106], ["As", 0.875, 0.875, 0.1106], ["Ga", 0.0001, 0.0021, 0.0731], ["Ga", 0.2444, 0.2532, 0.0761], ["Ga", 0.9993, 0.5029, 0.073], ["Ga", 0.2473, 0.7471, 0.0732], ["Ga", 0.5054, 0.9995, 0.0766], ["Ga", 0.7527, 0.2453, 0.0728], ["Ga", 0.5032, 0.5019, 0.0726], ["Ga", 0.7451, 0.748, 0.073], ["P", 0.1241, 0.3716, 0.0397], ["As", 0.3773, 0.1286, 0.0436], ["P", 0.126, 0.8804, 0.0383], ["As", 0.3698, 0.6207, 0.034], ["P", 0.6238, 0.3653, 0.0381], ["As", 0.8782, 0.122, 0.0314], ["P", 0.6187, 0.8769, 0.0392], ["As", 0.8718, 0.6269, 0.0335], ["Ga", 0.0384, 0.235, 0.9991], ["Ga", 0.2477, 0.0169, 0.0061], ["Ga", 0.0315, 0.7382, 0.0017], ["Ga", 0.2187, 0.4986, 0.9988], ["Ga", 0.5151, 0.2241, 0.0034], ["Ga", 0.7151, 0.0117, 0.0002], ["Ga", 0.4601, 0.7957, 0.005], ["Ga", 0.7305, 0.4949, 0.0017], ["O", 0.3214, 0.019, 0.467], ["O", 0.5149, 0.0768, 0.7351], ["O", 0.7948, 0.2433, 0.6207], ["O", 0.1554, 0.1512, 0.5299], ["O", 0.707, 0.6866, 0.8374], ["Nb", 0.6578, 0.1796, 0.8476], ["O", 0.1722, 0.6737, 0.9064], ["O", 0.5612, 0.4839, 0.8405], ["O", 0.7031, 0.0733, 0.5604], ["O", 0.6503, 0.9075, 0.7127], ["Nb", 0.5303, 0.5729, 0.7472], ["O", 0.5673, 0.0494, 0.4983], ["O", 0.3359, 0.0971, 0.7848], ["O", 0.1138, 0.863, 0.8209], ["O", 0.5724, 0.4687, 0.7069], ["O", 0.911, 0.0799, 0.5225], ["O", 0.5919, 0.9607, 0.9101], ["O", 0.9194, 0.0356, 0.9192], ["O", 0.3787, 0.3349, 0.8166], ["Nb", 0.7349, 0.0958, 0.5094], ["O", 0.511, 0.7866, 0.9576], ["O", 0.6726, 0.4993, 0.7709], ["Nb", 0.7964, 0.3933, 0.7845], ["Nb", 0.2286, 0.829, 0.8651], ["O", 0.9173, 0.4276, 0.7519], ["O", 0.9562, 0.5883, 0.9327], ["O", 0.3606, 0.0847, 0.9309], ["O", 0.3874, 0.5319, 0.7697], ["Nb", 0.5783, 0.0192, 0.6828], ["Nb", 0.472, 0.174, 0.7701], ["O", 0.0616, 0.4583, 0.4162], ["O", 0.3901, 0.8859, 0.7629], ["O", 0.7774, 0.002, 0.4641], ["O", 0.0157, 0.3203, 0.8313], ["O", 0.648, 0.2768, 0.7544], ["Nb", 0.2836, 0.235, 0.9404], ["O", 0.756, 0.0794, 0.8749], ["O", 0.3844, 0.6029, 0.4249], ["O", 0.7233, 0.1231, 0.3975], ["O", 0.5567, 0.4795, 0.9082], ["O", 0.6264, 0.6921, 0.9047], ["Nb", 0.7719, 0.9462, 0.9121], ["O", 0.2427, 0.4714, 0.4681], ["O", 0.596, 0.6106, 0.3868], ["O", 0.5364, 0.2495, 0.8742], ["O", 0.6007, 0.5794, 0.983], ["O", 0.879, 0.9238, 0.3946], ["Nb", 0.5339, 0.6789, 0.4359], ["Nb", 0.9058, 0.4217, 0.9295], ["O", 0.8464, 0.9036, 0.8284], ["O", 0.1674, 0.2777, 0.7857], ["O", 0.4528, 0.6814, 0.7115], ["O", 0.1739, 0.1482, 0.9811], ["O", 0.1957, 0.7844, 0.7633], ["Nb", 0.1179, 0.7049, 0.7982], ["O", 0.3643, 0.5858, 0.9422], ["O", 0.6508, 0.9991, 0.6386], ["O", 0.8819, 0.4863, 0.6124], ["Nb", 0.4963, 0.8301, 0.7297], ["O", 0.7604, 0.9265, 0.9599], ["O", 0.9885, 0.2993, 0.5679], ["O", 0.3833, 0.3032, 0.7454], ["Nb", 0.0056, 0.7418, 0.9147], ["O", 0.5852, 0.7256, 0.7625], ["Nb", 0.53, 0.6101, 0.94], ["O", 0.3832, 0.405, 0.3879], ["O", 0.2149, 0.4119, 0.9547], ["O", 0.1327, 0.1801, 0.909], ["O", 0.3616, 0.9199, 0.9829], ["Nb", 0.2449, 0.9446, 0.7887], ["O", 0.8748, 0.2179, 0.7829], ["O", 0.7749, 0.4298, 0.9586], ["O", 0.6795, 0.8, 0.4155], ["Nb", 0.9337, 0.3427, 0.6143], ["O", 0.0455, 0.1229, 0.403], ["Nb", 0.6684, 0.5666, 0.872], ["Nb", 0.2626, 0.3974, 0.766], ["O", 0.0246, 0.3383, 0.6598], ["O", 0.7359, 0.308, 0.8291], ["O", 0.1103, 0.036, 0.7744], ["O", 0.1737, 0.6268, 0.3902], ["O", 0.2471, 0.6962, 0.8362], ["O", 0.952, 0.7144, 0.7854], ["O", 0.1352, 0.6277, 0.9863], ["Nb", 0.6583, 0.3224, 0.7072], ["O", 0.0123, 0.265, 0.472], ["O", 0.4044, 0.2808, 0.971], ["O", 0.3757, 0.8403, 0.392], ["O", 0.5972, 0.105, 0.9814], ["O", 0.8471, 0.8028, 0.8962], ["O", 0.3574, 0.8478, 0.9011], ["Nb", 0.0312, 0.2765, 0.4231], ["O", 0.486, 0.8057, 0.4686], ["O", 0.9951, 0.6687, 0.8541], ["O", 0.9919, 0.3314, 0.9622], ["O", 0.1568, 0.429, 0.7289], ["Nb", 0.7395, 0.973, 0.418], ["O", 0.4411, 0.9294, 0.6856], ["Nb", 0.4681, 0.9738, 0.4641], ["O", 0.8979, 0.0079, 0.61], ["Nb", 0.7633, 0.0802, 0.6064], ["O", 0.8979, 0.2815, 0.8972], ["O", 0.3224, 0.3298, 0.9002], ["O", 0.5928, 0.1972, 0.6806], ["Nb", 0.0202, 0.4776, 0.841], ["O", 0.0182, 0.0985, 0.8397], ["O", 0.308, 0.9473, 0.8364], ["Nb", 0.9911, 0.1463, 0.8879], ["Nb", 0.4353, 0.3868, 0.8586], ["O", 0.8868, 0.3159, 0.3999], ["O", 0.0931, 0.8781, 0.8908], ["O", 0.8656, 0.5028, 0.8179], ["Nb", 0.2514, 0.4852, 0.4233], ["O", 0.8069, 0.4944, 0.8863], ["O", 0.0285, 0.2112, 0.7297], ["O", 0.7402, 0.2468, 0.5019], ["O", 0.8178, 0.339, 0.6974], ["Nb", 0.0014, 0.3499, 0.7103], ["Nb", 0.2372, 0.5153, 0.9115], ["Nb", 0.0168, 0.2092, 0.5227], ["O", 0.2095, 0.2971, 0.4136], ["O", 0.1337, 0.5203, 0.8042], ["Nb", 0.4459, 0.9346, 0.933], ["O", 0.0824, 0.4561, 0.8889], ["Nb", 0.8614, 0.7503, 0.8279], ["Nb", 0.0287, 0.176, 0.7938], ["O", 0.5728, 0.1166, 0.8097], ["O", 0.6061, 0.5843, 0.4642], ["O", 0.3355, 0.5244, 0.8716], ["O", 0.5431, 0.9994, 0.4172], ["O", 0.0014, 0.8122, 0.958]]}, "structure_after_r2scan": {"lattice_angstrom": [[11.115, 0.0, 0.0], [0.0, 11.115, 0.0], [0.0, 0.0, 37.682]], "sites_fractional": [["Ga", 0.9913, 0.0066, 0.3703], ["Ga", 0.276, 0.2832, 0.3679], ["Ga", 0.0371, 0.5289, 0.3711], ["Ga", 0.2615, 0.7465, 0.3682], ["Ga", 0.4672, 0.9582, 0.3704], ["Ga", 0.7731, 0.2499, 0.3677], ["Ga", 0.4949, 0.497, 0.3639], ["Ga", 0.7032, 0.7281, 0.3702], ["P", 0.1288, 0.3824, 0.3309], ["As", 0.3747, 0.122, 0.3359], ["P", 0.124, 0.8775, 0.3363], ["As", 0.3755, 0.6255, 0.3267], ["P", 0.6316, 0.3686, 0.3341], ["As", 0.8825, 0.1251, 0.3271], ["P", 0.6188, 0.875, 0.3312], ["As", 0.873, 0.6286, 0.3387], ["Ga", 0.0109, 0.2549, 0.2942], ["Ga", 0.2416, 0.0007, 0.2972], ["Ga", 0.003, 0.7532, 0.2982], ["Ga", 0.2452, 0.5012, 0.2931], ["Ga", 0.5068, 0.2465, 0.2969], ["Ga", 0.744, 0.9997, 0.2949], ["Ga", 0.5056, 0.7507, 0.2933], ["Ga", 0.7487, 0.4997, 0.2975], ["P", 0.125, 0.125, 0.2581], ["As", 0.375, 0.375, 0.2581], ["P", 0.125, 0.625, 0.2581], ["As", 0.375, 0.875, 0.2581], ["P", 0.625, 0.125, 0.2581], ["As", 0.875, 0.375, 0.2581], ["P", 0.625, 0.625, 0.2581], ["As", 0.875, 0.875, 0.2581], ["Ga", 0.0044, 0.0, 0.2212], ["Ga", 0.2456, 0.25, 0.2212], ["Ga", 0.0044, 0.5, 0.2212], ["Ga", 0.2456, 0.75, 0.2212], ["Ga", 0.5044, 0.0, 0.2212], ["Ga", 0.7456, 0.25, 0.2212], ["Ga", 0.5044, 0.5, 0.2212], ["Ga", 0.7456, 0.75, 0.2212], ["P", 0.125, 0.375, 0.1844], ["As", 0.375, 0.125, 0.1844], ["P", 0.125, 0.875, 0.1844], ["As", 0.375, 0.625, 0.1844], ["P", 0.625, 0.375, 0.1844], ["As", 0.875, 0.125, 0.1844], ["P", 0.625, 0.875, 0.1844], ["As", 0.875, 0.625, 0.1844], ["Ga", 0.0044, 0.25, 0.1475], ["Ga", 0.2456, 0.0, 0.1475], ["Ga", 0.0044, 0.75, 0.1475], ["Ga", 0.2456, 0.5, 0.1475], ["Ga", 0.5044, 0.25, 0.1475], ["Ga", 0.7456, 0.0, 0.1475], ["Ga", 0.5044, 0.75, 0.1475], ["Ga", 0.7456, 0.5, 0.1475], ["P", 0.125, 0.125, 0.1106], ["As", 0.375, 0.375, 0.1106], ["P", 0.125, 0.625, 0.1106], ["As", 0.375, 0.875, 0.1106], ["P", 0.625, 0.125, 0.1106], ["As", 0.875, 0.375, 0.1106], ["P", 0.625, 0.625, 0.1106], ["As", 0.875, 0.875, 0.1106], ["Ga", 0.0011, 0.9996, 0.0726], ["Ga", 0.2468, 0.2506, 0.0767], ["Ga", 0.9978, 0.5045, 0.0739], ["Ga", 0.2461, 0.7483, 0.0739], ["Ga", 0.5073, 0.9982, 0.0752], ["Ga", 0.7521, 0.2442, 0.0728], ["Ga", 0.5031, 0.5023, 0.0729], ["Ga", 0.7458, 0.7481, 0.0719], ["P", 0.1262, 0.3739, 0.0416], ["As", 0.3773, 0.1286, 0.0417], ["P", 0.1247, 0.8737, 0.0361], ["As", 0.3683, 0.6241, 0.0343], ["P", 0.6223, 0.3659, 0.0378], ["As", 0.8785, 0.1202, 0.0308], ["P", 0.6212, 0.8777, 0.0351], ["As", 0.8749, 0.6251, 0.0315], ["Ga", 0.0367, 0.2419, 0.0018], ["Ga", 0.2459, 0.0143, 0.0054], ["Ga", 0.0368, 0.7283, 0.9973], ["Ga", 0.2194, 0.5017, 0.0012], ["Ga", 0.5155, 0.2268, 0.0019], ["Ga", 0.7167, 0.0177, 0.996], ["Ga", 0.4583, 0.7947, 0.0025], ["Ga", 0.7285, 0.4948, 0.0011], ["O", 0.3005, 0.0246, 0.4576], ["O", 0.4605, 0.0887, 0.7219], ["O", 0.8142, 0.1863, 0.619], ["O", 0.1296, 0.1293, 0.5263], ["O", 0.6896, 0.6706, 0.8382], ["Nb", 0.5984, 0.1806, 0.8432], ["O", 0.1457, 0.681, 0.9064], ["O", 0.527, 0.4935, 0.841], ["O", 0.6692, 0.0681, 0.558], ["O", 0.61, 0.8995, 0.7113], ["Nb", 0.5012, 0.5525, 0.7418], ["O", 0.539, 0.0624, 0.4945], ["O", 0.2855, 0.0713, 0.7776], ["O", 0.0782, 0.8496, 0.8194], ["O", 0.5573, 0.4493, 0.7025], ["O", 0.8803, 0.0885, 0.5227], ["O", 0.5672, 0.9452, 0.9051], ["O", 0.9015, 0.0384, 0.8999], ["O", 0.2959, 0.397, 0.8237], ["Nb", 0.7044, 0.1036, 0.5074], ["O", 0.4942, 0.7757, 0.9533], ["O", 0.6252, 0.4756, 0.7699], ["Nb", 0.764, 0.3758, 0.7793], ["Nb", 0.2004, 0.8113, 0.8625], ["O", 0.869, 0.4197, 0.7433], ["O", 0.9214, 0.6007, 0.9321], ["O", 0.3508, 0.0834, 0.9285], ["O", 0.3507, 0.5301, 0.7638], ["Nb", 0.5513, 0.0054, 0.678], ["Nb", 0.4202, 0.1485, 0.7641], ["O", 0.0573, 0.4577, 0.4154], ["O", 0.3411, 0.8639, 0.7507], ["O", 0.7564, 0.0128, 0.4628], ["O", 0.9916, 0.3087, 0.8446], ["O", 0.6619, 0.2604, 0.7436], ["Nb", 0.2749, 0.2352, 0.9418], ["O", 0.6945, 0.1052, 0.8759], ["O", 0.3752, 0.6064, 0.4201], ["O", 0.7144, 0.123, 0.3935], ["O", 0.5403, 0.4666, 0.9076], ["O", 0.6274, 0.6698, 0.9053], ["Nb", 0.7508, 0.9606, 0.9035], ["O", 0.2429, 0.4719, 0.4663], ["O", 0.5923, 0.6123, 0.3853], ["O", 0.4723, 0.2571, 0.8654], ["O", 0.5933, 0.5812, 0.9846], ["O", 0.8708, 0.9255, 0.3945], ["Nb", 0.5207, 0.6861, 0.4334], ["Nb", 0.8966, 0.4197, 0.9318], ["O", 0.7769, 0.9199, 0.8319], ["O", 0.1364, 0.2657, 0.7867], ["O", 0.4185, 0.655, 0.7026], ["O", 0.1701, 0.1531, 0.9799], ["O", 0.1497, 0.7498, 0.7631], ["Nb", 0.0635, 0.6849, 0.8], ["O", 0.3564, 0.5697, 0.9493], ["O", 0.6315, 0.9712, 0.6363], ["O", 0.8451, 0.4459, 0.6128], ["Nb", 0.4525, 0.8058, 0.7191], ["O", 0.7579, 0.9505, 0.9511], ["O", 0.9857, 0.2921, 0.5683], ["O", 0.3531, 0.3019, 0.7569], ["Nb", 0.982, 0.7459, 0.9146], ["O", 0.5522, 0.7069, 0.7529], ["Nb", 0.5197, 0.6008, 0.942], ["O", 0.3781, 0.4032, 0.3865], ["O", 0.201, 0.3985, 0.96], ["O", 0.1288, 0.1772, 0.9059], ["O", 0.356, 0.9177, 0.9801], ["Nb", 0.2024, 0.9118, 0.783], ["O", 0.8595, 0.2192, 0.7856], ["O", 0.7529, 0.4364, 0.9553], ["O", 0.6677, 0.8049, 0.4135], ["Nb", 0.9257, 0.3161, 0.6146], ["O", 0.0396, 0.1243, 0.4021], ["Nb", 0.653, 0.5455, 0.8728], ["Nb", 0.225, 0.4082, 0.7732], ["O", 0.0282, 0.3299, 0.6593], ["O", 0.6819, 0.3037, 0.8247], ["O", 0.0673, 0.0054, 0.767], ["O", 0.1663, 0.625, 0.388], ["O", 0.2036, 0.6747, 0.8346], ["O", 0.9001, 0.7226, 0.7899], ["O", 0.1329, 0.6124, 0.9751], ["Nb", 0.6551, 0.3096, 0.6975], ["O", 0.0003, 0.2639, 0.4715], ["O", 0.4065, 0.2786, 0.9671], ["O", 0.3762, 0.839, 0.3894], ["O", 0.6017, 0.1153, 0.9788], ["O", 0.8281, 0.8056, 0.8908], ["O", 0.3308, 0.8479, 0.8966], ["Nb", 0.0257, 0.2768, 0.4225], ["O", 0.4666, 0.8134, 0.4649], ["O", 0.9663, 0.6592, 0.8529], ["O", 0.9746, 0.3478, 0.9686], ["O", 0.1237, 0.4254, 0.7334], ["Nb", 0.7285, 0.977, 0.4163], ["O", 0.4153, 0.9076, 0.6767], ["Nb", 0.4481, 0.9808, 0.4593], ["O", 0.8583, 0.9393, 0.5958], ["Nb", 0.7447, 0.0402, 0.6011], ["O", 0.8877, 0.2741, 0.9051], ["O", 0.2899, 0.3523, 0.9031], ["O", 0.5914, 0.1803, 0.6724], ["Nb", 0.9694, 0.471, 0.8476], ["O", 0.0239, 0.089, 0.8339], ["O", 0.2872, 0.9087, 0.8267], ["Nb", 0.9936, 0.1669, 0.8806], ["Nb", 0.3915, 0.4177, 0.8623], ["O", 0.8844, 0.3177, 0.3976], ["O", 0.0681, 0.8743, 0.8858], ["O", 0.8418, 0.4748, 0.8132], ["Nb", 0.246, 0.4842, 0.4215], ["O", 0.8094, 0.4784, 0.8801], ["O", 0.0029, 0.2052, 0.7286], ["O", 0.7113, 0.2552, 0.5007], ["O", 0.8126, 0.3298, 0.6846], ["Nb", 0.9843, 0.3452, 0.7076], ["Nb", 0.2092, 0.523, 0.9211], ["Nb", 0.9987, 0.2051, 0.5215], ["O", 0.2037, 0.2959, 0.4124], ["O", 0.0799, 0.5062, 0.8054], ["Nb", 0.4241, 0.928, 0.929], ["O", 0.0569, 0.4605, 0.8964], ["Nb", 0.8231, 0.7693, 0.8341], ["Nb", 0.0122, 0.1541, 0.7878], ["O", 0.5291, 0.1094, 0.802], ["O", 0.5901, 0.5913, 0.4621], ["O", 0.3197, 0.5578, 0.8832], ["O", 0.5336, 0.0054, 0.4143], ["O", 0.9933, 0.8195, 0.9573]]}, "definitions": "The barrier for holes is the channel's valence edge less the insulator's, and that for electrons is the insulator's conduction edge less the channel's. By our own rule, the glass's valence edge passes over one filled level for every 20 anions, which in oxides usually puts it 0.2 to 0.7 eV under the highest, and with nitrogen can put it further. Its conduction edge passes over up to as many empty levels that are spread over fewer than ten atoms.", "run_times": ["r²SCAN and HSE06 on the channel's crystal in our DFT code (8 atoms): 49 s on 16 vCPUs (AMD EPYC).", "melt, quench and vibrations of the glass with PET-MAD, 6 runs (98 atoms): 1,696 to 1,790 s each on 4 vCPUs (Intel Xeon).", "r²SCAN relaxation of the glass in our DFT code, 6 runs (98 atoms): 217 to 749 s each on 16 vCPUs (AMD EPYC, Intel Xeon).", "levels of the glass in our DFT code, once with HSE06 and twice with dielectric-dependent PBE0, 6 runs (98 atoms): 242 to 459 s each on 16 vCPUs (AMD EPYC).", "melt and quench of the insulator on the channel with PET-MAD, 10 runs (219 atoms): 1,063 to 2,668 s each on 16 vCPUs (AMD EPYC).", "r²SCAN relaxation of the stack in our DFT code, 10 runs (219 atoms): 267 to 671 s each on 16 vCPUs (AMD EPYC, Intel Xeon)."]}